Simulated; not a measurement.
{"formula": "Ba3BeON2", "space_group": "P4/mmm", "property": "electric field gradients and quadrupole couplings", "method": {"name": "r²SCAN", "program": "dft", "known_error": "In our tests on 74 crystals, 83 quadrupole couplings of various elements lay typically 10% from the measured ones, and within 25% four times in five, though small ones can be far off."}, "notes": ["The gradients are for atoms at rest. Vzz is the tensor's principal value of largest size. A coupling is the size of eQVzz/h, for the isotope's tabulated quadrupole moment Q (Stone, IAEA, INDC(NDS)-0833, 2021). A site's number counts its element's sites in the structure's order."], "values": {"sites": {"Ba1": {"Vzz_1e21_V_per_m2": -8.92, "asymmetry": 0.0, "isotope": "137Ba", "quadrupole_coupling_size_MHz": 50.9, "highest_NQR_line_MHz": 25.5}, "Ba2": {"Vzz_1e21_V_per_m2": 20.7, "asymmetry": 0.0, "isotope": "137Ba", "quadrupole_coupling_size_MHz": 118, "highest_NQR_line_MHz": 59.1}, "Be": {"Vzz_1e21_V_per_m2": -1.61, "asymmetry": 0.0, "isotope": "9Be", "quadrupole_coupling_size_MHz": 2.06, "highest_NQR_line_MHz": 1.03}, "O": {"Vzz_1e21_V_per_m2": -1.94, "asymmetry": 0.0, "isotope": "17O", "quadrupole_coupling_size_MHz": 1.2, "highest_NQR_line_MHz": 0.361}, "N": {"Vzz_1e21_V_per_m2": -0.71, "asymmetry": 0.0, "Vzz_axis": "along c (towards a neighbouring Be)", "isotope": "14N", "quadrupole_coupling_size_MHz": 0.349, "highest_NQR_line_MHz": 0.261}}}, "structure": {"cell": {"a": 4.054, "c": 8.808}, "sites": [["Ba", "1a", 0, 0, 0], ["Ba", "2h", 0.5, 0.5, 0.2956], ["Be", "1b", 0, 0, 0.5], ["O", "1c", 0.5, 0.5, 0], ["N", "2g", 0, 0, 0.3244]], "relaxed_in": "r²SCAN", "starting_structure": "a calculated one, made by putting other elements into a structure from the Materials Project or the Crystallography Open Database and relaxing it with the learned potential PET-OMat"}, "ground_state": {"method": "r²SCAN", "program": "dft", "energy_above_hull_meV_per_atom": 32, "magnetic_order": "none"}, "notes_on_the_results": {"notes": ["By Löwdin's projections, N's p orbital along the axis of Vzz holds 1.44 electrons, and the two across it 1.40 each on average. These counts move charge from anions to cations, so they compare only between sites with like neighbours, and to about 0.03 electron. In our tests an imbalance of under 0.2 electron followed the gradient poorly.", "The remaining notes are on the crystal's structure and ground state.", "At its size, the gap in r²SCAN is typically 20 to 40% too narrow, by our tests, and can be under half the real one."]}, "run_times": {"this_property": ["r²SCAN single point with electric field gradients (7 atoms, 294 k-points): 11 s on 4 vCPUs (Intel Xeon).", "r²SCAN single point (7 atoms, 294 k-points): 12 s on 4 vCPUs (Intel Xeon).", "Together these used 92 vCPU-seconds."]}}